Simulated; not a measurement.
{"formula": "HfNbSn", "space_group": "I4/mmm", "property": "Mössbauer parameters", "of": {"nucleus": "119Sn"}, "method": {"name": "r²SCAN", "program": "dft", "known_error": "In our tests its isomer shifts missed 27 measured ones by 0.12 mm/s on average, and its splittings were typically a quarter off, and too large for tin(II)."}, "notes": ["The parameters are for atoms at rest. Velocities are for the γ ray of 23.87 keV. The splitting has the sign of eQVzz, for the excited level's tabulated quadrupole moment Q of −132 mb (Stone, IAEA, INDC(NDS)-0833, 2021).", "The isomer shift is against CaSnO₃ or SnO₂, from the density at the nucleus by a straight line that is fitted to the measured shifts of 27 sites. How well it ranks similar crystals hasn't been tested.", "Spin–orbit coupling is left out, which can move the gradients at and beside Hf and Sn. In our tests it moved some heavy elements' by next to nothing, and Bi's in Bi₂Se₃ by over half."], "structure": {"cell": {"a": 4.05, "c": 15.275}, "sites": [["Hf", "4e", 0, 0, 0.1697], ["Nb", "4c", 0, 0.5, 0], ["Sn", "4e", 0, 0, 0.3609]], "relaxed_in": "r²SCAN", "starting_structure": "a calculated one from the Alexandria database"}, "values": {"sites": {"Sn": {"isomer_shift_mm_per_s": 1.6, "quadrupole_splitting_mm_per_s": 0.26, "Vzz_1e21_V_per_m2": -3.13, "asymmetry": 0, "Vzz_axis": "along c (towards a neighbouring Hf)"}}}, "ground_state": {"method": "r²SCAN", "program": "dft", "energy_above_hull_meV_per_atom": 0, "magnetic_order": "none"}, "notes_on_the_results": {"notes": ["By Löwdin's projections, Sn's valence shell holds 1.25 s and 3.15 p electrons, of which the p orbital along the axis of Vzz holds 1.10 electrons, and the two across it 1.03 each on average. These counts move charge from anions to cations, so they compare only between sites with like neighbours, and to about 0.03 electron. In our tests an imbalance of under 0.2 electron followed the gradient poorly. In a few test crystals an s electron was worth about +3.6 mm/s of shift, and a p electron −0.4."]}, "run_times": {"this_property": ["r²SCAN single point with electric field gradients (6 atoms, 3,087 k-points): 13 s on 16 vCPUs (AMD EPYC).", "r²SCAN single point with electric field gradients (6 atoms, 1,728 k-points): 31 s on 4 vCPUs (AMD EPYC).", "r²SCAN single point (6 atoms, 800 k-points): 22 s on 4 vCPUs (AMD EPYC).", "Together these used 7.0 vCPU-minutes."]}}